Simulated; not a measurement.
{"formula": "InAlP2", "space_group": "I-42d", "property": "point defect", "of": {"defect": "Al vacancy"}, "method": {"name": "r²SCAN supercell at one k-point, searched from several starting structures in PBEsol, corrected for its size, and set against HSE06's band edges", "program": "VASP 6.6.1, with our DFT code for the band edges and the permittivity, and pydefect 0.10.1 for the correction", "known_error": "This sort of defect wasn't checked systematically, but donors' levels deeper than 0.1 eV were 0.4 eV from measured ones on average, and anion vacancies' 0.6 eV; formation energies were 0.5 eV off for Schottky and Frenkel pairs, nearly all in halides, and a like calculation of neutral oxygen vacancies was 0.8 eV off."}, "notes": ["Charges from +3 to −3 were calculated, in a supercell of 48 atoms whose images lie 10.6 Å apart. There, at one mean-value k-point, away from Γ, VASP relaxed 43 defect structures with PBEsol, and then, with r²SCAN, the best at each charge that the defect held. A relaxation stops, often at its first step in the second functional, once it is predicted to gain under 4 meV more in the first or 8 meV in the second, and that gain is counted. One that runs out of steps may have up to 50 meV left. The size correction (after Kumagai and Oba) uses a static permittivity of 10.9 to 11.1 by axis.", "At a charge of −1 or above, the vacancy's holes can bond the anions around it in many ways. So further starting structures brought those anions together, or moved one towards the empty site. The most promising new structures, if any, were also relaxed in r²SCAN, and count where it finds them clearly lower. A still lower one isn't ruled out.", "The remaining notes are on the crystal's structure and ground state.", "The gap in r²SCAN is typically 20 to 30% too narrow, by our tests."], "caution": "Some of these results are doubtful; see the notes after them.", "values": {"host_band_gap_eV": 2.36, "stable_charges": null, "transition_levels": [{"charges": "+3/+1", "above_valence_band_eV": 0.47, "below_conduction_band_eV": 1.89}, {"charges": "+1/-1", "above_valence_band_eV": null, "below_conduction_band_eV": null}, {"charges": "-1/-2", "above_valence_band_eV": null, "below_conduction_band_eV": null}, {"charges": "-2/-3", "above_valence_band_eV": 1.6, "below_conduction_band_eV": 0.75}], "formation_energy_with_fermi_level_at_valence_band_top_eV": {"+3": 0.83, "+2": 1.46, "+1": 1.76, "0": 3.38, "-1": null, "-2": 5.86, "-3": 7.47}, "formation_energy_with_fermi_level_in_mid_gap_eV": 2.94, "growth_for_these_energies": {"favours_the_defect": "most", "chemical_potentials_from_elements_at_0_K_eV": {"Al": -1.49}, "in_equilibrium_with": ["elemental P", "solid AlP from the Materials Project"]}, "opposite_growth": {"chemical_potentials_from_elements_at_0_K_eV": {"Al": -0.74}, "in_equilibrium_with": ["elemental In", "solid AlP from the Materials Project", "solid InP from the Materials Project"], "adds_to_formation_energy_eV": 0.75}, "unpaired_electrons": {"+3": 0, "+1": 0, "-1": 0, "-2": 1, "-3": 0}, "capture_of_a_carrier": {"charge_before": -3, "captures": "hole", "zero_phonon_line_eV": 1.6, "relaxation_energy_eV": 0.16, "mean_phonon_energy_meV": 27, "huang_rhys_factor": null, "classical_barrier_to_nonradiative_capture_eV": null, "emission_peak_if_radiative_eV": 1.44, "emission_width_at_300_K_eV": 0.22}}, "structure": {"cell": {"a": 5.691, "c": 11.327}, "sites": [["In", "4a", 0, 0, 0], ["Al", "4b", 0, 0, 0.5], ["P", "8d", 0.2773, 0.25, 0.125]], "relaxed_in": "r²SCAN", "starting_structure": "a calculated one from the Alexandria database"}, "ground_state": {"method": "r²SCAN", "program": "our DFT code", "energy_above_hull_meV_per_atom": 0, "magnetic_order": "none"}, "notes_on_the_results": {"notes": ["Aligned by the mean electrostatic potential, HSE06's valence-band top lies 0.28 eV below r²SCAN's, and its conduction-band bottom 0.07 eV above r²SCAN's, whose gap is 2.00 eV with the supercell's settings. Unless it is said below, a deep level stays put while those edges move, so its depth changes by that edge's shift.", "The level (+3/+1) takes more than one electron at once (negative U), and there the charge +2 lies 0.16 eV higher.", "At a charge of −3, its 4 nearest P (at first 2.37 Å away) move about 0.1 Å inwards. At a charge of −2, with one unpaired electron and 65% of the atoms' spin on two P, its 4 nearest P (at first 2.37 Å away) move about 0.1 Å inwards. At a charge of +1, one P atom nearby moves 2.4 Å, into the empty site, and then has 3 P at 2.26 Å. At a charge of +3, one P atom nearby moves 2.3 Å, into the empty site, and then has 3 P at 2.26 Å.", "At a charge of −1 it or the atoms near it can rearrange, but the best such structure that was found misses being stable by 0.67 eV where it comes nearest: one P atom nearby moves 2.3 Å, into the empty site, and then has 3 P at 2.26 to 2.31 Å.", "At a charge of −3 the defect can capture a hole from the valence-band top, which frees 1.60 eV. The atoms then move, by 2.1 amu^½ Å in mass-weighted distance, and give 0.16 eV to phonons, so the emission peaks at 1.44 eV. Of that relaxation, 0.04 eV is the correction for the cell's size, mostly for the ions' polarisation beyond it. The motion and its forces are only those within the cell. By the forces that set off that motion, the phonons' mean energy is 27 meV. That makes the band 0.16 eV wide at half its height in the cold, and 0.22 eV at 300 K. The classical barrier to capture and the Huang–Rhys factor are too sensitive to the small forces that were left on the initial structure to be given. Any error in HSE06's gap passes into these energies. Stiff modes rule the phonons' mean energy, so a Huang–Rhys factor made from it would be a lower bound. In our tests in GaN, this method's emission peaks were 0.15 to 0.9 eV too low.", "The closed shell at a charge of −1 came out unstable beside a stable open one, from whose structure it wasn't started. So a lower form or spin of it may have been missed, and its energy and levels aren't settled.", "These numbers aren't settled, and are only for information. The charges that came out stable are +3, +1, −2 and −3. With the Fermi level at the valence-band top, the formation energy came out at 5.17 eV at a charge of −1. Counted from the valence-band top, the runs put the level (+1/−2) at 1.37 eV.", "The size correction reaches 2.0 eV, so the energy at a charge of −3 is less sure. At a charge of +1 and +3 it has in effect become P on Al's site beside a vacancy of P. No barrier to that change was calculated, so a plain vacancy may persist, with other levels. Only the nearest neighbours are listed, so longer bonds may be left out."]}, "run_times": {"this_property": ["Our DFT code, r²SCAN single point (8 atoms, 75 k-points): 5 s on 4 vCPUs (AMD EPYC).", "Our DFT code, HSE06 single point with band energies (8 atoms, 75 k-points, bands at 3 k-points): 38 s on 16 vCPUs (AMD EPYC).", "Our DFT code, r²SCAN single point with band energies (8 atoms, 5×5×5 k-mesh, bands at 4 k-points): 6 s on 4 vCPUs (AMD EPYC).", "Our DFT code, r²SCAN DFPT Γ-point phonons, permittivity and Born charges with their ground state (8 atoms, 75 k-points, 7×7×7 k-mesh for the density and further k-points of its own for the field's response): 26 s on 16 vCPUs (AMD EPYC).", "pydefect, finite-size charge corrections, 52 runs: 2 to 4 s each on 4 vCPUs, summing to 1.9 min.", "Its runs, timed or not, include those on the perfect crystal, and any on an element, but not those behind its hull of competing phases."]}}